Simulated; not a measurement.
{"subject": "A step of wet etching: the Si–Sb bond of SiH₂(OH)–SbH₂, attacked in water by water, helped by NH₃, with 3 further water molecules", "context": "The cluster is a free molecule that stands for one site of antimony-doped silicon, with no lattice to hold it. The etchant is met in ammonia and the SC-1 clean. Clusters and etchants are crossed systematically, so this needn't be a workable etch, and one step's rate isn't a film's etch rate.", "cluster_smiles": "O[SiH2:1][SbH2:2]", "etchant_smiles": "[OH2:3].N", "numbered_atoms": "1 is the centre, 2 leaves it, and 3 or an atom like it attacks. Protons on N, O, S and halogens are free to move, so the names are of the starting forms.", "total_charge": 0, "method": {"search": "A learned potential (OrbMol-v2), with a correction for the solvent that we fitted to DFT, searched at random for the complexes, intermediates and saddles, with protons passing directly or by way of the other molecules. It kept only paths on which the named etchant breaks the named bond, though a water may bind the centre too, and which leave the cluster's other bonds whole. So an attack by another of the molecules, on another bond or on a capping group may be faster. Most of that search ran on a quicker network that we taught to copy the potential, which then refined the lowest. All structures are closed shells, so no path by way of radicals, or of the solid's own electrons and holes, was searched.", "structures_and_vibrations": "B3LYP-D4 in PySCF, in a C-PCM continuum of water with SMD's radii (but at least 2 Å for metals), then converged the lowest candidates, followed each saddle downhill to both its ends by relaxations in short steps, and gave the vibrations, by differences of its forces. Its basis is def2-SVP on H to F, and def2-TZVP on heavier atoms without the main groups' f functions, with diffuse functions on N, chalcogens and halogens. Every structure, vibration and energy here is from DFT or beyond. ", "energies": "Final energies are single points by PySCF, in the def2-TZVPD basis with density fitting, in SMD's continuum of water at 25 °C, with SMD18's radii for Br and I and at least 2 Å for each metal. Elements past Kr have def2's scalar-relativistic core potentials, and there is no other relativity, no spin–orbit coupling and no counterpoise correction. The second continuum is C-PCM, with 1.2 times the van der Waals radii (1.32 Å for H, and at least 2.4 Å for metals) and no surface tensions. The values in a vacuum are on the same structures. There most ions with two or more negative charges don't bind their last electrons, which only the basis holds in. CCSD(T) is a composite estimate of its basis limit in a vacuum, with ωB97M-V's solvation energy added: Hartree–Fock in quadruple zeta, MP2's correlation extrapolated from triple and quadruple zeta (both by PySCF), and Psi4's DLPNO-CCSD(T) less its local MP2 in triple zeta, with its normal cut-offs, but for a tight one on pairs and looser ones on triples. The bases are jun-cc-pV(n+d)Z for H, B to F and Al to Cl, cc-pwCVnZ for the d block, and aug-cc-pwCVnZ less its highest diffuse shell for the heavier p block, with core potentials from Cu on. The d block's outer cores and the heavier p block's d shells are correlated, and other cores are frozen. On 14 small reactions of ours, the local approximation was 0.014 eV (0.6% of their mean size) from canonical CCSD(T) on average, and at most 0.04 eV (3%), and bound every complex a little too weakly.", "charges_and_bond_orders": "Charges, Wiberg's bond orders (both in intrinsic atomic orbitals) and frontier levels are ωB97M-V's in SMD. Atoms are numbered by their lines in that point's own structure, and angles are in degrees.", "free_energies": "A free energy adds to each method's energy the zero-point and thermal terms of a rigid rotor and harmonic oscillator, with Grimme's free-rotor entropy for soft modes, at 1 mol/L. Each state is the lowest arrangement that was found for it, with no symmetry number or entropy of conformers, so values are for one bond. Changes of conformer and of hydrogen bonds, the moves of protons away from an intermediate's centre or within the reactants' and products' complexes, and a metal's uptake of water are all taken to be fast.", "barriers_and_rates": "The barrier is the largest rise in free energy along the path, from the separate reactants, their complex, or any intermediate that is reached before that rise's top. B3LYP-D4, with estimated thermal terms, judges which minima off the path are so reached. But where such a minimum seemed deep enough to raise the barrier, and its way in lay within about 30 kJ/mol of that top, ωB97M-V at 25 °C settles it for all methods. Every method's barrier is along the path that is lowest by ωB97M-V, which needn't be its own lowest. Rates are Eyring's, with no tunnelling or recrossing. The continuum is that of pure water at 25 °C at every temperature, which is a rough stand-in for a hot or concentrated bath, and its own entropy is counted in the energy. Bringing molecules together costs a gas's entropy here, so a barrier from the separate reactants probably grows too fast with temperature, by roughly 15 kJ/mol in 100 K, and these rates give no reliable activation energy."}, "known_errors": "These calculations missed their check against measurements, in every method. On 31 measured rates of molecules in water, ωB97M-V's barriers are 13 kJ/mol (17%) off on average, which is over a hundredfold in rate. It orders 49 of 53 clearly different pairs of molecules' rates rightly, but its differences are about as far off as the measured ones are large. Against 19 etch rates of Si, Ge and their compounds, each taken as one site's barrier, it's 27 kJ/mol (30%) off, and orders only 16 of 21 clear pairs rightly, so it doesn't predict selectivities. Its 22 activation energies are 30 kJ/mol (51%) too low on average. No molecule tested an oxidation, fluoride's attack on Si, or any bond of Si or Ge but Si–O, and nothing tested HfO₂, ZrO₂, a low-k film or any III–V compound but AlN. Water's own path also runs in such a bath, so a barrier above water's doesn't mean that this etchant slows the step. In our own tests, three new searches in place of the one, with an earlier and less thorough way of following them up, moved 102 barriers by 4 kJ/mol (6%) on average, 13 of them by over 10, and by at most 26. Converging and vibrating the structures again in a triple-zeta basis on every atom moved 21 smaller cases' barriers by 1.2 kJ/mol (1.4%) on average, and by at most 4. The forces leave out the grid's response. Adding it, on a finer grid, moved 34 structures' free energies by 0.3 kJ/mol on average (0.4% of a typical barrier), and by at most 3.", "separate_reactants": {"about": "The zero of every level is the cluster alone at 1 mol/L, and the etchant together with its waters at 1 mol/L, each in the continuum.", "cluster": {"centre": "Si2", "centre's_charge": 0.86, "centre's_neighbours": [{"atoms": "Si2–Sb3", "group": "SbH₂, which leaves", "length_ang": 2.596, "bond_order": 0.99, "charge": 0.19}, {"atoms": "Si2–O1", "group": "OH", "length_ang": 1.67, "bond_order": 0.74, "charge": -0.91, "hydrogen_bonds_accepted": 0, "angle_from_the_leaving_atom": 115}, {"atoms": "Si2–H5", "group": "H", "length_ang": 1.489, "bond_order": 0.9, "charge": -0.18, "angle_from_the_leaving_atom": 109}, {"atoms": "Si2–H6", "group": "H", "length_ang": 1.483, "bond_order": 0.92, "charge": -0.16, "angle_from_the_leaving_atom": 111}], "highest_filled_eV": -8.729, "lowest_empty_eV": 1.001}, "etchant_with_its_waters": {"molecules": "NH₃ + 4 H₂O", "highest_filled_eV": -10.638, "imaginary_modes_counted_as_real_per_cm": ["34i"]}}, "mechanism": "associative: the centre takes a new group, and the bond breaks afterwards", "lowest_path_found": [{"point": "the reactants' complex", "molecules": "SbSiH₄O⁻ + NH₄⁺ + 4 H₂O", "free_energy_at_25_C_kJ_per_mol": {"ωB97M-V": 18.3, "PBE0-D3(BJ)": 7.2, "r²SCAN-D4": 3.8, "LC-ωPBE-D3(BJ)": 14.1, "ωB97M-V in C-PCM": 18.2}, "energy_without_thermal_terms_by_ωB97M-V_kJ_per_mol": -43.1, "centre": "Si2", "centre's_charge": 0.87, "centre's_neighbours": [{"atoms": "Si2–Sb3", "group": "SbH₂, which leaves", "length_ang": 2.617, "bond_order": 0.94, "charge": 0.12}, {"atoms": "Si2–O1", "group": "O", "length_ang": 1.615, "bond_order": 0.89, "charge": -1.03, "hydrogen_bonds_accepted": 3, "angle_from_the_leaving_atom": 115}, {"atoms": "Si2–H10", "group": "H", "length_ang": 1.497, "bond_order": 0.88, "charge": -0.2, "angle_from_the_leaving_atom": 105}, {"atoms": "Si2–H11", "group": "H", "length_ang": 1.497, "bond_order": 0.88, "charge": -0.2, "angle_from_the_leaving_atom": 105}], "imaginary_modes_counted_as_real_per_cm": ["5i"]}, {"point": "saddle 1", "what": "Between the two ends of its descents, Si2–O8 forms and H23 moves from O8 to N5.", "unstable_mode_per_cm": "834i", "that_mode_mostly_changes": ["N5–H23", "O8–H23"], "free_energy_at_25_C_kJ_per_mol": {"ωB97M-V": 48.8, "PBE0-D3(BJ)": 44.6, "r²SCAN-D4": 41.0, "LC-ωPBE-D3(BJ)": 42.8, "ωB97M-V in C-PCM": 49.1}, "energy_without_thermal_terms_by_ωB97M-V_kJ_per_mol": -5.2, "centre": "Si2", "centre's_charge": 0.86, "centre's_neighbours": [{"atoms": "Si2–Sb3", "group": "SbH₂, which leaves", "length_ang": 2.613, "bond_order": 0.95, "charge": 0.12}, {"atoms": "Si2–O1", "group": "OH", "length_ang": 1.772, "bond_order": 0.56, "charge": -0.91, "hydrogen_bonds_accepted": 1, "angle_from_the_leaving_atom": 96}, {"atoms": "Si2–O8", "group": "OH₂", "length_ang": 2.055, "bond_order": 0.34, "charge": -0.78, "hydrogen_bonds_accepted": 1, "angle_from_the_leaving_atom": 86}, {"atoms": "Si2–H10", "group": "H", "length_ang": 1.481, "bond_order": 0.9, "charge": -0.19, "angle_from_the_leaving_atom": 121}, {"atoms": "Si2–H11", "group": "H", "length_ang": 1.487, "bond_order": 0.89, "charge": -0.19, "angle_from_the_leaving_atom": 119}], "other_changing_bonds": [{"atoms": "N5–H23", "length_ang": 1.296, "bond_order": 0.43}, {"atoms": "O8–H23", "length_ang": 1.208, "bond_order": 0.43}]}, {"point": "intermediate 1", "what": "an adduct", "molecules": "SbSiH₆O₂⁻ + NH₄⁺ + 3 H₂O", "free_energy_at_25_C_kJ_per_mol": {"ωB97M-V": 42.4, "PBE0-D3(BJ)": 39.8, "r²SCAN-D4": 38.0, "LC-ωPBE-D3(BJ)": 36.6, "ωB97M-V in C-PCM": 41.2}, "energy_without_thermal_terms_by_ωB97M-V_kJ_per_mol": -21.8, "centre": "Si2", "centre's_charge": 0.91, "centre's_neighbours": [{"atoms": "Si2–Sb3", "group": "SbH₂, which leaves", "length_ang": 2.638, "bond_order": 0.9, "charge": 0.04}, {"atoms": "Si2–O1", "group": "OH", "length_ang": 1.818, "bond_order": 0.51, "charge": -0.92, "hydrogen_bonds_accepted": 1, "angle_from_the_leaving_atom": 92}, {"atoms": "Si2–O8", "group": "OH", "length_ang": 1.864, "bond_order": 0.46, "charge": -0.87, "hydrogen_bonds_accepted": 2, "angle_from_the_leaving_atom": 89}, {"atoms": "Si2–H10", "group": "H", "length_ang": 1.489, "bond_order": 0.88, "charge": -0.21, "angle_from_the_leaving_atom": 121}, {"atoms": "Si2–H11", "group": "H", "length_ang": 1.493, "bond_order": 0.88, "charge": -0.21, "angle_from_the_leaving_atom": 119}]}, {"point": "saddle 2", "what": "Between the two ends of its descents, Si2–Sb3 breaks.", "unstable_mode_per_cm": "88i", "that_mode_mostly_changes": ["Si2–Sb3", "Si2–O7"], "free_energy_at_25_C_kJ_per_mol": {"ωB97M-V": 54.7, "PBE0-D3(BJ)": 50.9, "r²SCAN-D4": 45.5, "LC-ωPBE-D3(BJ)": 56.4, "ωB97M-V in C-PCM": 49.6}, "energy_without_thermal_terms_by_ωB97M-V_kJ_per_mol": -16.2, "centre": "Si2", "centre's_charge": 1.03, "centre's_neighbours": [{"atoms": "Si2–Sb3", "group": "SbH₂, which leaves", "length_ang": 2.771, "bond_order": 0.76, "charge": -0.1}, {"atoms": "Si2–O1", "group": "OH", "length_ang": 1.749, "bond_order": 0.59, "charge": -0.89, "hydrogen_bonds_accepted": 1, "angle_from_the_leaving_atom": 148}, {"atoms": "Si2–O7", "group": "OH", "length_ang": 1.764, "bond_order": 0.55, "charge": -0.86, "hydrogen_bonds_accepted": 2, "angle_from_the_leaving_atom": 89}, {"atoms": "Si2–H10", "group": "H", "length_ang": 1.49, "bond_order": 0.86, "charge": -0.23, "angle_from_the_leaving_atom": 104}, {"atoms": "Si2–H11", "group": "H", "length_ang": 1.525, "bond_order": 0.81, "charge": -0.25, "angle_from_the_leaving_atom": 82}]}, {"point": "intermediate 2", "what": "an intermediate with the bond broken and a new group on the centre", "molecules": "SiH₄O₂ + SbH₂⁻ + NH₄⁺ + 3 H₂O", "free_energy_at_25_C_kJ_per_mol": {"ωB97M-V": -10.0, "PBE0-D3(BJ)": -8.3, "r²SCAN-D4": -14.2, "LC-ωPBE-D3(BJ)": -3.0, "ωB97M-V in C-PCM": -19.7}, "energy_without_thermal_terms_by_ωB97M-V_kJ_per_mol": -74.2, "centre": "Si2", "centre's_charge": 1.36, "centre's_neighbours": [{"atoms": "Si2–Sb3", "group": "SbH₂, which leaves", "length_ang": 4.472, "bond_order": 0, "charge": -0.55}, {"atoms": "Si2–O1", "group": "OH", "length_ang": 1.654, "bond_order": 0.75, "charge": -0.9, "hydrogen_bonds_accepted": 1, "angle_from_the_leaving_atom": 45}, {"atoms": "Si2–O7", "group": "OH", "length_ang": 1.649, "bond_order": 0.76, "charge": -0.92, "hydrogen_bonds_accepted": 1, "angle_from_the_leaving_atom": 111}, {"atoms": "Si2–H10", "group": "H", "length_ang": 1.481, "bond_order": 0.88, "charge": -0.2, "angle_from_the_leaving_atom": 67}, {"atoms": "Si2–H11", "group": "H", "length_ang": 1.476, "bond_order": 0.89, "charge": -0.19, "angle_from_the_leaving_atom": 141}], "imaginary_modes_counted_as_real_per_cm": ["15i"]}, {"point": "saddle 3", "what": "Between the two ends of its descents, H9 moves from O1 to Sb3.", "unstable_mode_per_cm": "1262i", "that_mode_mostly_changes": ["O1–H9", "Sb3–H9"], "free_energy_at_25_C_kJ_per_mol": {"ωB97M-V": 17.9, "PBE0-D3(BJ)": 13.9, "r²SCAN-D4": -0.8, "LC-ωPBE-D3(BJ)": 20.3, "ωB97M-V in C-PCM": 11.2}, "energy_without_thermal_terms_by_ωB97M-V_kJ_per_mol": -33.9, "centre": "Si2", "centre's_charge": 1.35, "centre's_neighbours": [{"atoms": "Si2–Sb3", "group": "SbH₃, which leaves", "length_ang": 4.325, "bond_order": 0, "charge": -0.2}, {"atoms": "Si2–O1", "group": "O", "length_ang": 1.629, "bond_order": 0.82, "charge": -0.98, "hydrogen_bonds_accepted": 3, "angle_from_the_leaving_atom": 41}, {"atoms": "Si2–O4", "group": "OH", "length_ang": 1.659, "bond_order": 0.75, "charge": -0.94, "hydrogen_bonds_accepted": 0, "angle_from_the_leaving_atom": 129}, {"atoms": "Si2–H10", "group": "H", "length_ang": 1.485, "bond_order": 0.88, "charge": -0.21, "angle_from_the_leaving_atom": 71}, {"atoms": "Si2–H11", "group": "H", "length_ang": 1.49, "bond_order": 0.85, "charge": -0.23, "angle_from_the_leaving_atom": 120}], "other_changing_bonds": [{"atoms": "O1–H9", "length_ang": 1.303, "bond_order": 0.34}, {"atoms": "Sb3–H9", "length_ang": 1.967, "bond_order": 0.61}]}, {"point": "the products' complex", "molecules": "SiH₃O₂⁻ + SbH₃ + NH₄⁺ + 3 H₂O", "free_energy_at_25_C_kJ_per_mol": {"ωB97M-V": -46.0, "PBE0-D3(BJ)": -38.6, "r²SCAN-D4": -51.7, "LC-ωPBE-D3(BJ)": -43.6, "ωB97M-V in C-PCM": -35.7}, "energy_without_thermal_terms_by_ωB97M-V_kJ_per_mol": -103.5, "centre": "Si2", "centre's_charge": 1.35, "centre's_neighbours": [{"atoms": "Si2–Sb3", "group": "SbH₃, which leaves", "length_ang": 4.713, "bond_order": 0, "charge": 0.33}, {"atoms": "Si2–O1", "group": "O", "length_ang": 1.603, "bond_order": 0.94, "charge": -1.08, "hydrogen_bonds_accepted": 2}, {"atoms": "Si2–O4", "group": "OH", "length_ang": 1.666, "bond_order": 0.72, "charge": -0.95, "hydrogen_bonds_accepted": 0}, {"atoms": "Si2–H10", "group": "H", "length_ang": 1.497, "bond_order": 0.83, "charge": -0.25}, {"atoms": "Si2–H11", "group": "H", "length_ang": 1.493, "bond_order": 0.85, "charge": -0.24}]}], "barrier": {"at_25_C_kJ_per_mol": {"ωB97M-V": 54.7, "PBE0-D3(BJ)": 50.9, "r²SCAN-D4": 45.5, "LC-ωPBE-D3(BJ)": 56.4, "ωB97M-V in C-PCM": 49.6}, "range_over_the_methods_kJ_per_mol": 10.9, "that_range_as_percent_of_ωB97M-V's_barrier": 20, "by_ωB97M-V_it_runs": "from the separate reactants to saddle 2", "its_parts_by_ωB97M-V_kJ_per_mol": {"energy_in_a_vacuum": 18.1, "the_continuum": -34.4, "zero_point_energy": 15.9, "thermal_enthalpy": -3.6, "minus_T_times_entropy": 58.7}, "the_same_rise_by_the_structures'_B3LYP-D4_kJ_per_mol": 64.1}, "rates": [{"celsius": 25, "barrier_by_ωB97M-V_kJ_per_mol": 54.7, "log10_of_the_rate_per_second_with_1_mol_per_L_of_etchant": {"ωB97M-V": 3.2, "PBE0-D3(BJ)": 3.9, "r²SCAN-D4": 4.8, "LC-ωPBE-D3(BJ)": 2.9, "ωB97M-V in C-PCM": 4.1}, "log10_of_the_dilute_rate_constant_from_the_separate_reactants_by_ωB97M-V_L_per_mol_s": 3.2}, {"celsius": 80, "barrier_by_ωB97M-V_kJ_per_mol": 65.8, "log10_of_the_rate_per_second_with_1_mol_per_L_of_etchant": {"ωB97M-V": 3.1, "PBE0-D3(BJ)": 3.7, "r²SCAN-D4": 4.5, "LC-ωPBE-D3(BJ)": 2.9, "ωB97M-V in C-PCM": 3.9}}], "another_path": {"mechanism": "direct: no adduct of the new group was found to lie on the path", "points": ["the reactants' complex", {"point": "saddle 4", "what": "Between the two ends of its descents, Si2–O7 forms, Si2–Sb3 breaks and H17 moves from O7 to N5.", "unstable_mode_per_cm": "118i", "that_mode_mostly_changes": ["Si2–O7"], "free_energy_at_25_C_kJ_per_mol": {"ωB97M-V": 58.4, "PBE0-D3(BJ)": 59.7, "r²SCAN-D4": 57.5, "LC-ωPBE-D3(BJ)": 62.5, "ωB97M-V in C-PCM": 52.8}, "energy_without_thermal_terms_by_ωB97M-V_kJ_per_mol": -1.5, "centre": "Si2", "centre's_charge": 0.92, "centre's_neighbours": [{"atoms": "Si2–Sb3", "group": "SbH₂, which leaves", "length_ang": 2.653, "bond_order": 0.89, "charge": 0.05}, {"atoms": "Si2–O1", "group": "OH", "length_ang": 1.687, "bond_order": 0.7, "charge": -0.87, "hydrogen_bonds_accepted": 1, "angle_from_the_leaving_atom": 102}, {"atoms": "Si2–O7", "group": "OH₂", "length_ang": 2.337, "bond_order": 0.18, "charge": -0.79, "hydrogen_bonds_accepted": 0, "angle_from_the_leaving_atom": 176}, {"atoms": "Si2–H10", "group": "H", "length_ang": 1.478, "bond_order": 0.89, "charge": -0.18, "angle_from_the_leaving_atom": 101}, {"atoms": "Si2–H11", "group": "H", "length_ang": 1.478, "bond_order": 0.89, "charge": -0.18, "angle_from_the_leaving_atom": 100}]}, "intermediate 2", "saddle 3", "the products' complex"], "barrier_at_25_C_kJ_per_mol": {"ωB97M-V": 58.4, "PBE0-D3(BJ)": 59.7, "r²SCAN-D4": 57.5, "LC-ωPBE-D3(BJ)": 62.5, "ωB97M-V in C-PCM": 52.8}}, "net_reaction": {"about": "That bond's reaction with the neutral reagent, between separate molecules in the continuum with no explicit water, each at 1 mol/L but for water, which is pure. Against eight measured equilibria, ωB97M-V's net reactions are 28 kJ/mol (109%) too favourable for the four in which HF replaces a borate's OH, and 6 (47%) off on average for the rest.", "smiles": "O + O[SiH2][SbH2] >> O[SiH2]O + [SbH3]", "free_energy_at_25_C_kJ_per_mol": {"ωB97M-V": -86.1, "PBE0-D3(BJ)": -68.7, "r²SCAN-D4": -81.3, "LC-ωPBE-D3(BJ)": -77.3, "CCSD(T)": -81.2, "ωB97M-V in C-PCM": -90.2}, "energy_without_thermal_terms_by_ωB97M-V_kJ_per_mol": -68.7}, "other_saddles_or_held_points": {"about": "These are the structures' own B3LYP-D4 energies, with no thermal terms, above the reactants' complex. None is on the paths above.", "list": [{"between": ["intermediate 1", "an adduct"], "is_a_saddle": true, "energy_kJ_per_mol": 63.1, "changing_bonds_ang": ["O–H 1.18", "N–H 1.34"]}]}, "starts_in_the_search": 8568, "series": ["SiH₂(OH) bound to a dopant, in which what changes is the group that leaves", "SiH₂(OH)–SbH₂ with each etchant"], "structures_ang": {"the separate cluster": ["O -0.702 0.194 1.533", "Si -0.836 0.371 -0.122", "Sb 1.322 -0.188 -1.454", "H -0.374 -0.653 1.872", "H -1.944 -0.478 -0.640", "H -1.207 1.795 -0.306", "H 2.279 0.631 -0.284", "H 1.463 -1.673 -0.599"], "the reactants' complex": ["O 0.087 -0.805 -0.802", "Si 0.846 -1.465 -2.064", "Sb 3.089 -0.290 -2.724", "O -0.319 -1.934 1.547", "N 1.161 1.318 0.414", "O -2.322 -0.032 1.868", "O -0.616 1.985 2.536", "O -2.252 0.412 -0.876", "H 0.540 1.630 1.194", "H 1.202 -2.900 -1.827", "H 0.006 -1.449 -3.303", "H 3.603 -0.238 -1.082", "H 2.371 1.269 -2.591", "H 2.085 1.076 0.786", "H -0.626 -2.843 1.419", "H -2.437 0.156 0.906", "H 1.276 2.080 -0.262", "H 0.739 0.463 -0.080", "H -1.670 -0.773 1.868", "H -0.136 -1.582 0.624", "H -1.300 1.290 2.341", "H -1.076 2.831 2.428", "H -1.375 -0.077 -0.927", "H -2.874 -0.121 -1.392"], "saddle 1": ["O 1.647 -1.647 -0.996", "Si 0.672 -0.169 -0.935", "Sb 2.226 1.127 0.718", "O -1.571 1.001 1.909", "N -2.758 1.097 -2.003", "O 0.119 -0.981 3.029", "O 1.376 -2.840 1.416", "O -0.636 1.400 -0.710", "H -3.303 0.332 -1.593", "H -0.504 -0.925 -0.446", "H 0.720 0.177 -2.380", "H 2.107 2.608 -0.151", "H 3.646 0.688 -0.153", "H -1.232 1.192 1.007", "H 2.571 -1.522 -1.259", "H -2.576 0.857 -2.982", "H -3.345 1.936 -1.992", "H -0.988 0.287 2.251", "H 0.857 -0.419 3.311", "H 0.541 -1.645 2.429", "H 0.842 -3.638 1.286", "H 1.503 -2.462 0.505", "H -1.656 1.278 -1.346", "H -0.258 2.269 -0.918"], "intermediate 1": ["O 1.447 -1.871 -1.103", "Si 0.937 -0.126 -1.081", "Sb 2.171 0.306 1.210", "O -1.821 2.123 -2.708", "N -1.596 1.434 1.083", "O -1.394 -1.171 2.155", "O 0.174 -3.050 0.927", "O 0.192 1.580 -0.981", "H -2.548 1.573 0.729", "H -0.471 -0.609 -1.116", "H 1.648 0.205 -2.352", "H 2.812 1.827 0.717", "H 3.620 -0.501 0.743", "H -1.983 1.295 -3.184", "H 2.406 -2.004 -1.057", "H -1.419 2.115 1.828", "H -1.506 0.464 1.471", "H -1.064 1.917 -2.098", "H -1.028 -1.111 3.050", "H -0.822 -1.837 1.692", "H -0.363 -3.767 0.559", "H 0.668 -2.664 0.147", "H -0.899 1.573 0.296", "H 0.840 2.299 -0.930"], "saddle 2": ["O 0.213 -0.921 -1.160", "Si 1.223 -1.585 0.104", "Sb 3.660 -1.541 1.422", "O -2.397 -0.344 -1.044", "N 0.442 2.252 -0.238", "O -1.995 -0.019 1.731", "O 0.711 -0.186 1.049", "O -2.175 2.351 -1.288", "H 0.389 -1.357 -2.006", "H 0.479 -2.703 0.752", "H 2.050 -2.304 -0.956", "H 3.125 -1.452 3.064", "H 3.648 -3.265 1.468", "H -2.899 -0.955 -1.603", "H -1.440 -0.617 -1.116", "H -0.519 2.328 -0.650", "H 1.140 2.317 -0.987", "H 0.594 3.023 0.421", "H 0.552 1.332 0.262", "H -2.378 -0.160 0.842", "H 1.172 -0.119 1.898", "H -1.029 -0.081 1.553", "H -2.357 1.378 -1.301", "H -2.209 2.630 -2.216"], "intermediate 2": ["O 1.577 1.013 0.356", "Si 0.478 2.101 0.943", "Sb 2.557 -1.479 2.634", "O 0.813 -0.483 -1.827", "N -1.557 0.974 -2.177", "O -0.293 -2.229 0.057", "O -1.069 1.722 0.514", "O -2.051 -0.593 1.333", "H 1.852 0.267 0.980", "H 0.603 2.157 2.417", "H 0.754 3.401 0.301", "H 1.420 -2.746 2.303", "H 3.717 -2.249 1.605", "H 0.101 -1.693 -0.670", "H 1.224 0.088 -1.133", "H -2.393 0.386 -2.261", "H -1.518 1.400 -1.225", "H -0.696 0.390 -2.279", "H 0.416 -2.272 0.729", "H -1.464 -1.234 0.850", "H -1.582 1.705 -2.896", "H 1.529 -0.741 -2.428", "H -2.946 -0.759 1.001", "H -1.475 0.875 0.872"], "saddle 3": ["O 0.571 -0.243 -1.294", "Si 1.258 -1.654 -0.859", "Sb 2.373 2.116 -2.662", "O 0.983 -2.013 0.737", "N 0.146 1.679 0.700", "O -2.126 -0.336 -1.074", "O -1.719 -1.714 1.233", "O -1.202 0.439 2.847", "H 1.303 0.664 -1.877", "H 2.736 -1.604 -0.994", "H 0.719 -2.761 -1.698", "H 1.201 3.328 -2.288", "H 3.205 2.439 -1.183", "H 1.047 2.086 0.974", "H 0.033 -2.012 1.005", "H -0.442 2.420 0.305", "H -0.326 1.261 1.538", "H 0.308 0.939 -0.028", "H -1.156 -0.275 -1.279", "H -2.517 -0.811 -1.823", "H -2.006 -1.283 0.385", "H -2.346 -2.433 1.402", "H -1.437 -0.395 2.373", "H -0.605 0.164 3.560"], "the products' complex": ["O 1.192 -1.537 -0.536", "Si 2.344 -1.293 0.552", "Sb -0.150 2.700 0.328", "O 1.965 -0.153 1.707", "N 0.454 0.111 -2.445", "O -1.273 -1.611 0.264", "O -2.321 0.089 -1.614", "O -0.650 -0.337 2.609", "H 0.649 -0.261 -3.379", "H 2.675 -2.566 1.265", "H 3.606 -0.764 -0.045", "H -0.895 4.248 0.214", "H 0.264 2.979 1.973", "H -1.642 1.979 0.785", "H 1.055 -0.200 2.090", "H 0.833 -0.558 -1.672", "H -0.573 0.202 -2.306", "H 0.885 1.036 -2.352", "H -0.304 -1.656 -0.050", "H -1.588 -2.526 0.308", "H -2.038 -0.546 -0.909", "H -2.468 0.923 -1.141", "H -0.989 -0.810 1.808", "H -1.030 0.553 2.544"], "saddle 4": ["O 1.105 -0.407 0.962", "Si 1.340 1.188 1.460", "Sb 3.810 1.124 2.428", "O 0.472 -1.420 -1.530", "N -0.781 1.406 -2.117", "O -2.219 -1.855 -1.297", "O -0.832 1.391 0.622", "O -2.482 -0.777 1.210", "H 1.828 -0.995 1.233", "H 0.590 1.616 2.659", "H 1.500 2.191 0.388", "H 3.544 -0.353 3.274", "H 4.428 0.279 1.060", "H -1.240 -1.763 -1.423", "H 0.706 -1.031 -0.653", "H -1.697 1.372 -2.569", "H -0.834 1.408 -0.387", "H -0.284 0.552 -2.382", "H -2.391 -2.808 -1.337", "H -2.460 -1.211 0.320", "H -0.276 2.192 -2.533", "H 1.005 -2.227 -1.597", "H -3.406 -0.517 1.340", "H -1.426 0.644 0.869"]}, "run_times": ["search by a learned potential (OrbMol-v2) plus a model of solvation (24 atoms): 602 s on 32 vCPUs (AMD EPYC).", "convergence of saddles, with the descents to their ends, by B3LYP-D4 in C-PCM water, in PySCF, 7 runs (24 atoms): 469 to 4,025 s each on 8 vCPUs (AMD EPYC, Intel Xeon).", "relaxation of the lowest candidates by B3LYP-D4 in C-PCM water, in PySCF, 6 runs (24 atoms): 52 to 4,416 s each on 8 vCPUs (AMD EPYC, Intel Xeon).", "vibrations by B3LYP-D4 in C-PCM water, in PySCF, 8 runs (24 atoms): 400 to 629 s each on 16 vCPUs (AMD EPYC, Intel Xeon).", "def2-TZVPD single points in PySCF, in four functionals in SMD water, and in ωB97M-V also in C-PCM and a vacuum, 15 runs (3 to 24 atoms): 18 to 799 s each on 4 vCPUs (AMD EPYC, Intel Xeon).", "search by a learned potential (OrbMol-v2) plus a model of solvation, 4 runs (3 to 8 atoms): 10 to 135 s each on 4 vCPUs (AMD EPYC).", "relaxation of the lowest candidates by B3LYP-D4 in C-PCM water, in PySCF, 5 runs (3 to 16 atoms): 12 to 155 s each on 4 vCPUs (AMD EPYC).", "vibrations by B3LYP-D4 in C-PCM water, in PySCF, 5 runs (3 to 16 atoms): 7 to 267 s each on 4 vCPUs (AMD EPYC).", "search by a learned potential (OrbMol-v2) plus a model of solvation (16 atoms): 433 s on 16 vCPUs (AMD EPYC)."]}